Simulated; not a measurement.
{"formula": "LaNiO3", "space_group": "R-3c", "property": "magnetic ground state among collinear orders", "method": {"name": "r²SCAN+U (U = 2.4 eV on Ni)", "program": "dft", "known_error": "On oxides and halides with a U in our tests, it told rightly whether a magnet has a net moment or is an antiferromagnet in 158 of 184, missed measured ordered moments by 0.3 μB on average, and gave an order to 10 of 11 that really have none. Its competing phases and elements may have used one too. Put on one zero, their energies agreed within 0.13 meV per atom in nine of ten, but about one magnetic run in fifty ended in another state."}, "notes": ["The moments are spins alone, and a site's is that within a sphere whose radius is about 0.4 of its atom's shortest bond.", "The polarisation is averaged over about 0.1 eV."], "caution": "Some of these results are doubtful; see the notes after them.", "values": {"magnetic_order": "ferromagnetic", "kind_of_order_is_decided_in_this_method": true, "net_moment_μB_per_formula_unit": 1.0, "magnetisation_T": 0.2, "site_moments_μB": {"Ni": [1.24, 1.14], "O": -0.08}, "spin_polarisation_at_fermi_level_percent": 100, "whole_band_gap_of_the_insulating_spin_eV": 2.62, "list_of_orders": [{"order": "parallel spins", "energy_meV_per_magnetic_atom": 0}, {"order": "spins opposed in 1/6 of the Ni–Ni pairs at 3.85 Å and 1/3 at 5.40 Å", "energy_meV_per_magnetic_atom": 32}, {"order": "spins opposed in half of the Ni–Ni pairs at 3.85 Å and 1/3 at 5.40 Å (0.4 to 1.4 μB on Ni)", "energy_meV_per_magnetic_atom": 91}, {"order": "spins opposed in half of the Ni–Ni pairs at 3.85 Å and all at 5.40 Å", "energy_meV_per_magnetic_atom": 94}]}, "structure": {"cell": {"a": 5.482, "c": 13.121}, "sites": [["La", "6a", 0, 0, 0.25], ["Ni", "6b", 0, 0, 0], ["O", "18e", 0.4462, 0, 0.25]], "relaxed_in": "r²SCAN+U (U = 2.4 eV on Ni)", "starting_structure": "a calculated one from the Materials Project"}, "measured": ["Measurements find no magnetic order, down to 4 K, by beta-detected NMR, on a single crystal (Karner et al., arXiv:1906.07878, 2019)."], "ground_state": {"method": "r²SCAN+U", "program": "dft", "energy_above_hull_meV_per_atom": 0}, "notes_on_the_results": {"notes": ["By their coarse meshes of k-points, the list's energies can be several meV off.", "The crystal's relaxation began in space group P-1 with 10 atoms in the primitive cell, and ended within 0.03 Å of the higher symmetry of space group R-3c.", "The pairs that O bridges at over 140° are Ni–O–Ni at 3.85 Å (163°).", "This is the lowest state found from ten collinear starts. The list's distances and energies, per Ni, are from rougher runs with fewer k-points, on the structure relaxed from parallel spins. The list leaves out further states, from +94 up.", "The electrons with a U may settle in several states, and this is the lowest that a search found in this cell.", "It is a half-metal, with its gap in the minority spin.", "The crystal comes out as a metal with its U, which suits insulators: a U favours moments, and an order of charges or orbitals that would open a gap can be missed."]}}